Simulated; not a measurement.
{"formula": "LaSiBO5", "space_group": "P3_1", "property": "surface energy and band edges", "of": {"face": "(1 0 -1 0)", "terminations": ["half a plane of O, with O at 0.24 Å and O at 0.35 Å beneath it as cut", "half a plane of O, with O at 0.83 Å and O at 1.19 Å beneath it as cut"]}, "method": {"name": "r²SCAN on a slab", "program": "dft"}, "notes": ["The cut leaves half of one plane on each side, and a face that ends in a whole plane can have very different values.", "The cut breaks 10.8 La–O (2.41 to 2.77 Å), 3.2 B–O (1.50 to 1.51 Å) and 1.1 Si–O (1.66 Å) bonds per nm², for the two new faces together.", "The slab's two sides differ, so its energy and stress are their means, and any pair of numbers is in the order of the terminations.", "The slab is bare and stoichiometric. A learned potential (PET-OMat) chose its cut.", "The remaining notes are on the crystal's structure and ground state.", "The gap in r²SCAN is typically 20 to 30% too narrow, by our tests."], "caution": "Some of these results are doubtful; see the notes after them.", "structure": {"cell": {"a": 6.89, "c": 6.738}, "sites": [["La", "3a", -0.0008, 0.4093, 0], ["Si", "3a", -0.002, 0.4135, 0.5016], ["B", "3a", 0.1011, 0.1133, 0.3123], ["O", "3a", -0.0513, 0.9476, 0.4518], ["O", "3a", 0.1348, 0.6068, 0.6611], ["O", "3a", 0.1532, 0.3465, 0.361], ["O", "3a", 0.3324, 0.1414, 0.3137], ["O", "3a", 0.5458, 0.3987, 0.6716]], "relaxed_in": "r²SCAN", "starting_structure": "a measured one from the Crystallography Open Database", "slab": {"atoms": 144, "thickness_A": 17.9, "surface_cell": {"a": 6.89, "b": 13.48, "gamma": 90.0}}}, "values": {"mean_surface_energy_J_per_m2": null, "ionisation_energy_eV": null, "electron_affinity_eV": null}, "ground_state": {"method": "r²SCAN", "program": "dft", "energy_above_hull_meV_per_atom": 0, "magnetic_order": "none"}, "notes_on_the_results": {"notes": ["As cut, the slab has an electric field inside, from a polar cut or from charge that passes between its sides, and it wasn't relaxed. Another termination of this face needn't have one. Such a field tilts a slab's levels, and makes its energy depend on its thickness. So its figures are unreliable, and none is given as a value.", "The remaining notes are on the crystal's structure and ground state.", "The crystal's relaxation moved far from the starting structure."], "on_the_method": {"known_error": "None applies, since it gives no value."}}, "run_times": {"this_property": ["The learned potential PET-OMat, first guess at the structure, which DFT may not use (24 atoms): 9 s on 4 vCPUs (AMD EPYC).", "The learned potential PET-OMat, screening and relaxations of candidate slabs, 2 runs (at most 128 atoms): 6.2 min (1 face) and 20 min (13 faces) on 16 vCPUs (AMD EPYC).", "r²SCAN single point, 10 runs: from 15 s (48 atoms, 4 k-points, cell with vacuum) to 9.0 min (144 atoms, 40 k-points, cell with vacuum) on 16 vCPUs (AMD EPYC), summing to 25 min.", "r²SCAN single point, 3 runs: from 19 s (24 atoms, 42 k-points) to 52 s (48 atoms, 9 k-points, cell with vacuum) on 4 vCPUs (Intel Xeon 6975P-C), summing to 93 s.", "r²SCAN relaxation in a fixed cell (48 atoms, 9 k-points, cell with vacuum, 7 steps): 5 s on one H100 GPU.", "r²SCAN relaxation in a fixed cell (72 atoms, 9 k-points, cell with vacuum, 5 steps): 37 s on 16 vCPUs (AMD EPYC).", "r²SCAN single point with band energies (72 atoms, 9 k-points, bands at 20 k-points, cell with vacuum): 83 s on 16 vCPUs (AMD EPYC).", "r²SCAN single point with band energies, 2 runs (24 atoms, bands at 1 k-point): 10 s (18 k-points) and 14 s (3×3×3 k-mesh) on 4 vCPUs (AMD EPYC).", "HSE06 single point with band energies (24 atoms, 18 k-points, bands at 6 k-points): 21 s on 16 vCPUs (AMD EPYC).", "HSE06 single point (48 atoms, 4 k-points, cell with vacuum): 8.6 min on 16 vCPUs (AMD EPYC).", "Together these used 17 vCPU-hours and 5 s of an H100.", "These runs were for 3 cuts of its faces together."]}}